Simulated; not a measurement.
{"formula": "Na10SrSn12", "space_group": "I-43m", "property": "effective masses", "method": {"name": "r²SCAN without spin–orbit coupling or phonons, as the bare bands' conductivity masses, averaged over each edge's carriers at 300 K", "program": "The DFT code and BoltzTraP2 26.3.1", "known_error": "In our tests against HSE06 with spin–orbit coupling, r²SCAN's mean masses were 8% off for the electrons of 12 semiconductors and 13% off for the holes of nine, which were mostly too light."}, "notes": ["The distance to the next band is the least at one k-point, among the states within 0.1 eV of the edge.", "Spin–orbit coupling on its heavy atoms can change the masses markedly.", "Coordinates of k are in the reciprocal axes of the conventional cell."], "structure": {"cell": {"a": 11.261}, "sites": [["Na", "8c", 0.1941, 0.1941, 0.1941], ["Na", "12d", 0.25, 0.5, 0], ["Sr", "2a", 0, 0, 0], ["Sn", "24g", 0.0917, 0.0917, 0.7202]], "relaxed_in": "r²SCAN", "starting_structure": "a measured one from the Crystallography Open Database"}, "values": {"electron_mass_mₑ": 0.5, "electron_density_of_states_mass_mₑ": 2.4, "effective_density_of_conduction_states_at_300_K_per_cm3": 9.1e+19, "conduction_bottom_at": "near k = (0.5, 0.5, 0.17)", "distance_to_the_next_conduction_band_eV": 0.25, "hole_mass_mₑ": 1.1, "hole_density_of_states_mass_mₑ": 4.6, "effective_density_of_valence_states_at_300_K_per_cm3": 2.5e+20, "valence_top_at": "N", "distance_to_the_next_valence_band_eV": 0.0}, "ground_state": {"method": "r²SCAN", "program": "dft", "energy_above_hull_meV_per_atom": 0, "magnetic_order": "none"}, "notes_on_the_results": {"notes": ["The remaining notes are on the crystal's structure and ground state.", "At its size, the gap in r²SCAN is typically 20 to 40% too narrow, by our tests, and can be under half the real one."]}, "run_times": {"this_property": ["r²SCAN single point with band energies (23 atoms, 32 k-points, bands at 10 k-points): 41 s on 4 vCPUs (AMD EPYC).", "r²SCAN single point with band energies, 5 runs (23 atoms, 32 k-points): from 47 s (bands at 61 k-points) to 2.8 min (bands at 320 k-points) on 16 vCPUs (AMD EPYC), summing to 10 min.", "BoltzTraP2, band interpolation and Boltzmann transport (23 atoms, 9 bands, 491 irreducible k-points): 10 s on 4 vCPUs (AMD EPYC).", "Together these used 2.8 vCPU-hours."]}}